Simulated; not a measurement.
{"material": "amorphous Ta₀.₈Y₀.₂O₂.₃ on monolayer WS₂", "family": "amorphous insulators on monolayer channels", "design": {"channel": "WS2", "host": "Ta", "guest": "Y", "share": 0.2, "nitrogen": 0}, "what": "one periodic stack of amorphous Ta₀.₈Y₀.₂O₂.₃ and monolayer WS₂, with two interfaces", "formula": "Ta27W12Y7H8O82S24", "method": "A stack is periodic, with one perfect trigonal prismatic sheet of 12 formula units between the two faces of a film of the insulator. The film was melted and quenched alone by the learned potential PET-MAD, with every mass set to 25 u, and four hydrogens on each face, which extra anions balance (two H₂O in an oxide). Restraints kept it within 21 Å, the anions apart, and each hydrogen on an anion near its face. That potential, with D3's dispersion, laid the sheet on the film and set the stack's height. Then r²SCAN+rVV10 relaxed its atoms for up to about eight steps at Γ, and r²SCAN at one other k-point lined up the sheet and the film's middle by the potentials at their atoms. The insulator's edges are medians over 6 cells of the glass alone, which PET-MAD quenched and r²SCAN relaxed. They are from PBE0 with 1/ε∞ of exact exchange, in one snapshot of PET-MAD's zero-point and 300 K vibrations. The sheet is cut from the 2H crystal, as r²SCAN+rVV10 relaxes that. Its edges are the free sheet's in HSE06, each moved as spin–orbit coupling moves r²SCAN's. The code is our DFT code, but for the crystal, the spin–orbit shifts and the glass's ε∞, which are VASP's.", "check_against_measurements": {"summary": "This method failed its check, against 20 barriers for holes by photoemission on MoS₂ and WS₂ of one or more layers. A change of insulator was 1.31 eV off (root mean square), where 0.5 was allowed and predicting no change gives 1.28. The values were 1.0 eV off, and the worst, one each of TiO₂ and ZnO, 2.5 eV. Three changes of channel on silica were 0.95 eV off, against 0.57. Six conduction edges by internal photoemission were from 0.4 eV too low to 1.4 eV too high. These figures are from before hydrogen was tethered to the anions in the melt. The channel's gap, which the barrier for electrons subtracts, is unchecked, as are the density, the permittivity and the bonds.", "properties": {}}, "caveats": ["The barriers rest on the dipoles of the film's faces, which the potential and the assumed amount of hydrogen set, and the standard errors leave that out. The potential feels no long-range field, and nothing keeps a film unpolarised. So a stack's barriers are for the film's middle, between faces whose own can differ by 2 eV. An insulator that is grown on a sheet may meet it quite differently, and its screening of the sheet's gap isn't included.", "A stack has a gap if r²SCAN gives it over 0.3 eV at its one k-point. The others are averaged in, and the mean is unsound if they are the majority.", "By our own rule, a cell is partly crystallised if its cations' strongest Bragg peak is over half a perfect crystal's. Glassy ones have 0.15 to 0.4 of it, and some lie between.", "The hybrid's gaps of these glasses can miss those of real films by about 2 eV either way. Silica's is 9.9 eV against a measured 8.9 (Afanas'ev and Stesmans, 2000).", "The quick quench leaves defects in some films, such as molecules of water, or silicon with under four anions."], "this_stack": {"electron_barrier_ev": 0.773, "hole_barrier_ev": 2.707, "r2scan_gap_at_one_k_point_ev": 2.409}, "mean_of_all_stacks": {"electron_barrier_ev": 1.006, "hole_barrier_ev": 2.474, "percent_with_a_gap": 100.0}, "partly_crystallised": false, "strongest_bragg_peak_of_the_cations": 0.327, "closest_pair_across_without_hydrogen": {"atoms": "S–O", "angstrom": 2.92}, "hydrogens_on_no_anion": 0, "oxygens_with_two_or_more_hydrogens": 2, "quench_ps": 14.4, "structure_from_learned_potential": {"lattice_angstrom": [[10.97, 0.0, 0.0], [-5.485, 9.5, 0.0], [0.0, 0.0, 25.366]], "sites_fractional": [["W", 0.1362, 0.6196, 0.0641], ["S", 0.8018, 0.2842, 0.0037], ["S", 0.8034, 0.2879, 0.1261], ["W", 0.3026, 0.9531, 0.0649], ["S", 0.9702, 0.6206, 0.0025], ["S", 0.97, 0.6198, 0.1258], ["W", 0.136, 0.1192, 0.0654], ["S", 0.8031, 0.7869, 0.003], ["S", 0.803, 0.7869, 0.1265], ["W", 0.303, 0.453, 0.0651], ["S", 0.9706, 0.1201, 0.0035], ["S", 0.9691, 0.12, 0.1267], ["W", 0.47, 0.787, 0.0649], ["S", 0.1357, 0.4511, 0.0038], ["S", 0.1363, 0.4541, 0.1263], ["W", 0.4703, 0.2868, 0.0651], ["S", 0.1361, 0.9535, 0.0037], ["S", 0.137, 0.9534, 0.1269], ["W", 0.6367, 0.6202, 0.0648], ["S", 0.3025, 0.2857, 0.0039], ["S", 0.3036, 0.2867, 0.1268], ["W", 0.803, 0.9531, 0.0649], ["S", 0.469, 0.6197, 0.0034], ["S", 0.4698, 0.6207, 0.1264], ["W", 0.6369, 0.1189, 0.0652], ["S", 0.3038, 0.7877, 0.003], ["S", 0.3018, 0.7857, 0.1257], ["W", 0.8031, 0.4536, 0.0641], ["S", 0.4709, 0.12, 0.004], ["S", 0.4708, 0.1196, 0.1257], ["W", 0.9697, 0.7871, 0.0648], ["S", 0.6357, 0.4532, 0.0031], ["S", 0.6374, 0.4535, 0.1262], ["W", 0.9695, 0.2859, 0.0651], ["S", 0.6362, 0.9527, 0.0033], ["S", 0.6364, 0.9531, 0.1266], ["O", 0.574, 0.9522, 0.5295], ["O", 0.6318, 0.292, 0.8917], ["O", 0.6835, 0.1164, 0.4465], ["Ta", 0.0432, 0.6345, 0.4808], ["O", 0.8583, 0.9993, 0.5452], ["O", 0.6178, 0.5175, 0.3574], ["O", 0.2673, 0.8189, 0.6158], ["Ta", 0.1895, 0.9477, 0.5692], ["O", 0.5507, 0.2384, 0.3199], ["O", 0.894, 0.0975, 0.7574], ["O", 0.9003, 0.2121, 0.6262], ["Ta", 0.8386, 0.3092, 0.4407], ["O", 0.3089, 0.72, 0.7048], ["O", 0.1653, 0.5776, 0.5017], ["O", 0.4107, 0.8751, 0.4204], ["O", 0.9891, 0.9397, 0.8587], ["Ta", 0.9055, 0.6595, 0.6121], ["Ta", 0.9659, 0.4091, 0.6337], ["O", 0.6264, 0.0141, 0.3198], ["Ta", 0.509, 0.0619, 0.479], ["O", 0.0312, 0.7307, 0.5477], ["O", 0.8628, 0.4729, 0.5907], ["O", 0.9939, 0.0822, 0.4421], ["O", 0.2342, 0.5872, 0.8975], ["Ta", 0.1892, 0.793, 0.689], ["O", 0.5165, 0.6809, 0.8709], ["O", 0.6486, 0.79, 0.7219], ["O", 0.191, 0.4301, 0.3685], ["O", 0.3415, 0.9492, 0.5295], ["O", 0.4376, 0.6093, 0.4132], ["O", 0.5362, 0.0675, 0.6269], ["O", 0.1355, 0.813, 0.4467], ["Ta", 0.5208, 0.0852, 0.2688], ["Ta", 0.2518, 0.9187, 0.3858], ["O", 0.0681, 0.2507, 0.2535], ["Ta", 0.264, 0.496, 0.5424], ["O", 0.4468, 0.9167, 0.227], ["O", 0.6992, 0.187, 0.2416], ["O", 0.9365, 0.2679, 0.4964], ["O", 0.5685, 0.3565, 0.6013], ["Y", 0.6275, 0.4551, 0.5197], ["O", 0.1495, 0.275, 0.5685], ["O", 0.6915, 0.3461, 0.4155], ["Ta", 0.6376, 0.6552, 0.4089], ["O", 0.1412, 0.4873, 0.6016], ["O", 0.2948, 0.1005, 0.6102], ["O", 0.7847, 0.2897, 0.8012], ["Ta", 0.3162, 0.4134, 0.4144], ["O", 0.403, 0.5718, 0.7663], ["Ta", 0.4551, 0.8855, 0.5899], ["O", 0.6399, 0.8204, 0.3796], ["O", 0.3425, 0.6905, 0.3263], ["Ta", 0.7766, 0.2484, 0.8698], ["O", 0.503, 0.4293, 0.4453], ["Y", 0.9201, 0.48, 0.7534], ["O", 0.0642, 0.8449, 0.6361], ["Ta", 0.8322, 0.8238, 0.7202], ["O", 0.2155, 0.3692, 0.4774], ["O", 0.0185, 0.5237, 0.4131], ["O", 0.7615, 0.3423, 0.6822], ["O", 0.0089, 0.3648, 0.7051], ["Ta", 0.444, 0.2393, 0.8733], ["O", 0.3985, 0.142, 0.2341], ["O", 0.127, 0.7839, 0.8669], ["Y", 0.266, 0.139, 0.7441], ["O", 0.4083, 0.3847, 0.8802], ["O", 0.0111, 0.5941, 0.6694], ["Ta", 0.4909, 0.851, 0.3579], ["O", 0.6754, 0.6797, 0.4817], ["O", 0.93, 0.4159, 0.9021], ["O", 0.8201, 0.6766, 0.6811], ["Ta", 0.9738, 0.1672, 0.6882], ["Ta", 0.0767, 0.5836, 0.8706], ["O", 0.0167, 0.4576, 0.2955], ["Ta", 0.4532, 0.6686, 0.7037], ["O", 0.1619, 0.2198, 0.6864], ["O", 0.03, 0.9561, 0.76], ["Ta", 0.9609, 0.9707, 0.3827], ["O", 0.1708, 0.2331, 0.8103], ["O", 0.1141, 0.0289, 0.5264], ["O", 0.399, 0.6906, 0.5522], ["O", 0.8938, 0.9739, 0.6684], ["O", 0.2903, 0.9684, 0.7151], ["Ta", 0.989, 0.0895, 0.8208], ["O", 0.8064, 0.7418, 0.79], ["O", 0.5662, 0.2266, 0.512], ["Y", 0.8568, 0.201, 0.2993], ["Ta", 0.5311, 0.3206, 0.3799], ["O", 0.0648, 0.737, 0.7531], ["O", 0.3352, 0.284, 0.3709], ["Ta", 0.5809, 0.247, 0.6529], ["O", 0.4209, 0.4667, 0.5512], ["O", 0.8434, 0.7775, 0.3944], ["O", 0.1417, 0.7437, 0.3496], ["O", 0.1013, 0.5114, 0.8079], ["O", 0.4526, 0.2641, 0.6946], ["O", 0.3805, 0.9577, 0.3285], ["O", 0.7551, 0.6586, 0.5785], ["O", 0.9077, 0.1632, 0.8651], ["O", 0.1391, 0.9971, 0.3653], ["O", 0.4137, 0.5257, 0.6595], ["O", 0.6328, 0.0548, 0.8834], ["Ta", 0.9929, 0.7875, 0.8153], ["O", 0.2981, 0.0741, 0.9039], ["Ta", 0.1319, 0.5628, 0.3476], ["O", 0.41, 0.107, 0.4216], ["Y", 0.2974, 0.4799, 0.8383], ["O", 0.8901, 0.2644, 0.3798], ["Y", 0.6641, 0.7947, 0.5512], ["Ta", 0.0137, 0.1466, 0.5167], ["O", 0.9146, 0.0401, 0.3263], ["O", 0.9035, 0.5883, 0.8287], ["O", 0.8534, 0.4922, 0.4882], ["O", 0.4255, 0.1976, 0.8043], ["Y", 0.3416, 0.3188, 0.6211], ["O", 0.5501, 0.8195, 0.6309], ["H", 0.109, 0.2021, 0.2712], ["H", 0.3616, 0.8305, 0.2348], ["H", 0.1317, 0.3507, 0.2584], ["H", 0.4054, 0.2282, 0.2462], ["H", 0.2457, 0.9746, 0.8948], ["H", 0.5962, 0.6706, 0.8613], ["H", 0.5091, 0.6722, 0.9091], ["H", 0.646, 0.975, 0.8803]]}, "structure_after_r2scan": {"lattice_angstrom": [[10.97, 0.0, 0.0], [-5.485, 9.5, 0.0], [0.0, 0.0, 25.366]], "sites_fractional": [["W", 0.174, 0.5939, 0.0641], ["S", 0.8386, 0.2581, 0.0026], ["S", 0.8406, 0.2606, 0.126], ["W", 0.3402, 0.9275, 0.0651], ["S", 0.008, 0.5958, 0.0025], ["S", 0.0067, 0.5926, 0.1262], ["W", 0.1734, 0.0935, 0.0647], ["S", 0.8407, 0.7606, 0.0027], ["S", 0.8397, 0.7607, 0.1267], ["W", 0.3401, 0.4275, 0.064], ["S", 0.0073, 0.0932, 0.0023], ["S", 0.0066, 0.0938, 0.1263], ["W", 0.507, 0.7611, 0.0647], ["S", 0.1731, 0.4264, 0.0023], ["S", 0.1734, 0.4271, 0.126], ["W", 0.5075, 0.2613, 0.0643], ["S", 0.1723, 0.9255, 0.0038], ["S", 0.1736, 0.9275, 0.1272], ["W", 0.6738, 0.5942, 0.0647], ["S", 0.3401, 0.2601, 0.0028], ["S", 0.3404, 0.2615, 0.126], ["W", 0.8402, 0.9272, 0.0645], ["S", 0.5076, 0.595, 0.0025], ["S", 0.5064, 0.5936, 0.1263], ["W", 0.673, 0.0933, 0.0645], ["S", 0.3409, 0.762, 0.0028], ["S", 0.3397, 0.7599, 0.1266], ["W", 0.8402, 0.427, 0.064], ["S", 0.506, 0.0932, 0.0027], ["S", 0.508, 0.0958, 0.126], ["W", 0.0066, 0.7605, 0.0652], ["S", 0.674, 0.4286, 0.0026], ["S", 0.6743, 0.4272, 0.1264], ["W", 0.0068, 0.2599, 0.0641], ["S", 0.6735, 0.9269, 0.0026], ["S", 0.6736, 0.9275, 0.1267], ["O", 0.5533, 0.9469, 0.5279], ["O", 0.6146, 0.2895, 0.8898], ["O", 0.6475, 0.0928, 0.4334], ["Ta", 0.0394, 0.6502, 0.4764], ["O", 0.8202, 0.9719, 0.5477], ["O", 0.5972, 0.529, 0.3701], ["O", 0.2497, 0.821, 0.6148], ["Ta", 0.1697, 0.9465, 0.5726], ["O", 0.5509, 0.2632, 0.3273], ["O", 0.8774, 0.0944, 0.7576], ["O", 0.885, 0.2082, 0.6241], ["Ta", 0.7902, 0.2872, 0.4515], ["O", 0.289, 0.7187, 0.7036], ["O", 0.1582, 0.608, 0.5093], ["O", 0.3884, 0.8841, 0.4244], ["O", 0.9747, 0.941, 0.8588], ["Ta", 0.8872, 0.6571, 0.6108], ["Ta", 0.9389, 0.4029, 0.6328], ["O", 0.6435, 0.0549, 0.3216], ["Ta", 0.4906, 0.0498, 0.4809], ["O", 0.007, 0.7368, 0.5477], ["O", 0.84, 0.4698, 0.5882], ["O", 0.9819, 0.0907, 0.4477], ["O", 0.2178, 0.5847, 0.8947], ["Ta", 0.1692, 0.7927, 0.6894], ["O", 0.5341, 0.6694, 0.8598], ["O", 0.6302, 0.789, 0.723], ["O", 0.2149, 0.4706, 0.3667], ["O", 0.3292, 0.9647, 0.5314], ["O", 0.4499, 0.6295, 0.4264], ["O", 0.5194, 0.0663, 0.6264], ["O", 0.1241, 0.8395, 0.4464], ["Ta", 0.5349, 0.1245, 0.2721], ["Ta", 0.2417, 0.9361, 0.3859], ["O", 0.0492, 0.2624, 0.249], ["Ta", 0.24, 0.4991, 0.5431], ["O", 0.4576, 0.9523, 0.2324], ["O", 0.7145, 0.2366, 0.248], ["O", 0.8941, 0.2448, 0.5028], ["O", 0.5383, 0.3403, 0.5931], ["Y", 0.6303, 0.4477, 0.5143], ["O", 0.1313, 0.275, 0.5649], ["O", 0.6683, 0.3639, 0.4266], ["Ta", 0.6509, 0.6905, 0.4088], ["O", 0.1179, 0.482, 0.6028], ["O", 0.273, 0.1007, 0.6135], ["O", 0.7656, 0.2876, 0.7991], ["Ta", 0.3192, 0.4386, 0.4201], ["O", 0.3825, 0.571, 0.7655], ["Ta", 0.4377, 0.8836, 0.5909], ["O", 0.6441, 0.8542, 0.3849], ["O", 0.3703, 0.7392, 0.3298], ["Ta", 0.7602, 0.2469, 0.8679], ["O", 0.4518, 0.3913, 0.4583], ["Y", 0.8986, 0.4801, 0.7529], ["O", 0.0469, 0.8443, 0.6381], ["Ta", 0.8144, 0.8242, 0.7204], ["O", 0.1925, 0.401, 0.4754], ["O", 0.0612, 0.5812, 0.4102], ["O", 0.7388, 0.3424, 0.6777], ["O", 0.9805, 0.359, 0.7043], ["Ta", 0.4261, 0.2346, 0.873], ["O", 0.4168, 0.1818, 0.2352], ["O", 0.1111, 0.7825, 0.8647], ["Y", 0.2517, 0.1418, 0.7423], ["O", 0.3846, 0.3756, 0.8825], ["O", 0.9906, 0.592, 0.667], ["Ta", 0.5077, 0.904, 0.3634], ["O", 0.6786, 0.6723, 0.4801], ["O", 0.911, 0.4149, 0.8998], ["O", 0.8022, 0.6779, 0.6804], ["Ta", 0.9551, 0.1658, 0.6882], ["Ta", 0.0603, 0.5821, 0.8686], ["O", 0.0348, 0.4907, 0.2973], ["Ta", 0.4348, 0.6688, 0.7035], ["O", 0.1432, 0.2214, 0.685], ["O", 0.0139, 0.9554, 0.7602], ["Ta", 0.9642, 0.0006, 0.3836], ["O", 0.1577, 0.2352, 0.8084], ["O", 0.0849, 0.0231, 0.5321], ["O", 0.3817, 0.6979, 0.5535], ["O", 0.8767, 0.9728, 0.6682], ["O", 0.2752, 0.9687, 0.7147], ["Ta", 0.9763, 0.092, 0.8207], ["O", 0.7866, 0.743, 0.7908], ["O", 0.6083, 0.2257, 0.5101], ["Y", 0.8693, 0.2492, 0.3061], ["Ta", 0.5003, 0.3149, 0.3888], ["O", 0.0442, 0.7358, 0.7518], ["O", 0.3243, 0.3058, 0.371], ["Ta", 0.5569, 0.2454, 0.6493], ["O", 0.4043, 0.4849, 0.5531], ["O", 0.8505, 0.8042, 0.3891], ["O", 0.1501, 0.7792, 0.3425], ["O", 0.0825, 0.5127, 0.8051], ["O", 0.4357, 0.2723, 0.6919], ["O", 0.3963, 0.9983, 0.3349], ["O", 0.7258, 0.6403, 0.5795], ["O", 0.8987, 0.1696, 0.8643], ["O", 0.1412, 0.0278, 0.3648], ["O", 0.3985, 0.5264, 0.6594], ["O", 0.6218, 0.0525, 0.8811], ["Ta", 0.9752, 0.7889, 0.8154], ["O", 0.2888, 0.0648, 0.9031], ["Ta", 0.1608, 0.6042, 0.3455], ["O", 0.3987, 0.1222, 0.4271], ["Y", 0.2883, 0.4794, 0.8391], ["O", 0.8781, 0.3033, 0.3898], ["Y", 0.6198, 0.7573, 0.5534], ["Ta", 0.9758, 0.127, 0.5231], ["O", 0.9184, 0.0818, 0.3319], ["O", 0.8851, 0.5888, 0.8281], ["O", 0.8587, 0.4921, 0.4859], ["O", 0.4084, 0.1991, 0.8032], ["Y", 0.323, 0.3225, 0.6188], ["O", 0.53, 0.8173, 0.6333], ["H", 0.0907, 0.207, 0.2601], ["H", 0.3617, 0.8769, 0.2318], ["H", 0.1245, 0.3549, 0.2396], ["H", 0.4274, 0.273, 0.2416], ["H", 0.2332, 0.9657, 0.8933], ["H", 0.6115, 0.6838, 0.8367], ["H", 0.5584, 0.6536, 0.8949], ["H", 0.6344, 0.9739, 0.8891]]}, "definitions": "The barrier for holes is the channel's valence edge less the insulator's, and that for electrons is the insulator's conduction edge less the channel's. By our own rule, the glass's valence edge passes over one filled level for every 20 anions, which in oxides usually puts it 0.2 to 0.7 eV under the highest, and with nitrogen can put it further. Its conduction edge passes over up to as many empty levels that are spread over fewer than ten atoms.", "run_times": ["r²SCAN and HSE06 on the channel in our DFT code, 2 runs (3 to 12 atoms): 22 to 28 s each on 16 vCPUs (AMD EPYC, Intel Xeon).", "melt, quench and vibrations of the glass with PET-MAD, 6 runs (99 atoms): 1,159 to 2,492 s each on 4 vCPUs (AMD EPYC, Intel Xeon).", "r²SCAN relaxation of the glass in our DFT code, 6 runs (99 atoms): 208 to 518 s each on 16 vCPUs (AMD EPYC, Intel Xeon).", "levels of the glass in our DFT code, once with HSE06 and twice with dielectric-dependent PBE0, 6 runs (99 atoms): 199 to 825 s each on 16 vCPUs (AMD EPYC, Intel Xeon).", "melt and quench of the film with PET-MAD, 16 runs (124 atoms): 1,203 to 2,579 s each on 4 vCPUs (AMD EPYC, Intel Xeon).", "relaxation of the sheet on the film with PET-MAD and D3, 16 runs (160 atoms): 367 to 577 s each on 4 vCPUs (AMD EPYC, Intel Xeon).", "r²SCAN+rVV10 relaxation of the stack in our DFT code, 16 runs (160 atoms): 64 to 126 s each on 16 vCPUs (AMD EPYC, Intel Xeon)."]}